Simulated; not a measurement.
{"material": "amorphous Al₇₃Si₂₇ oxynitride with 43% N", "family": "amorphous high-κ oxides", "design": {"base": "Al", "second": "Si", "second_percent": 27, "third": null, "third_percent": 0, "fourth": null, "fourth_percent": 0, "nitrogen": 43}, "nominal_atomic_percent": {"Al": 31.12, "N": 24.67, "O": 32.7, "Si": 11.51}, "method": "One cell of this glass, which learned potentials quenched from the melt and DFT then relaxed. One cell's values scatter about the glass's. Springs kept the hot anions from pairing. So fast a quench leaves more disorder than a real glass has, and the composition may really crystallise or unmix. VASP then calculated the cells in r²SCAN+rVV10 at one k-point, without spin. A cell counts as relaxed if no force is over 0.15 eV/Å. A learned potential proposes how the ions follow a strain or a field, and directions in which it slides are pinned. That can leave one cell's modulus a fifth too high. The moduli are Voigt's averages, an upper bound. Neighbours are counted within 1.32 times the cation's usual distance to its three nearest anions, and their means are over the cations. The mean bond length averages each kind of bond's median. The formation energy is from the elements' crystals and molecules, whose runs had their own cutoff and k-meshes, with no correction. The electrons' responses are plain r²SCAN's. The spectrum is of independent electrons on a finer mesh, with the empty bands raised by HSE06's shift. Tauc's line is fitted where α is 30,000 to 200,000 per cm, and no gap is given where it ends well below the cells' lowest transitions. The index is at 633 nm, from ε∞ in a finite field, with that spectrum's dispersion.", "check_against_measurements": {"summary": "Against measurements on dense films and bulk glasses of oxides and oxynitrides, this method's mean error, and its root-mean-square error in a change, were: density 1% low and 5% (45 cases); Young's modulus 18% low and 21% (29 cases); index 1% high and 3% (34 cases); dielectric constant κ 3% low and 37% (76 cases); Tauc gap 13% low and 23% (31 cases, and 1 with no value). Over amorphous materials of all sorts, they were 1% high and 2% for 50 bond lengths, and 1% high and 13% for 53 coordination numbers. No formation energy or thermal conductivity was compared.", "properties": {"density": {"bar": "met", "least_change_taken_as_resolved": "12%"}, "Young's modulus": {"bar": "missed, with an error in a change of 21% (23% among films), against a bar of 11% and 64% for predicting no change", "least_change_taken_as_resolved": "26%"}, "refractive index": {"bar": "missed, with an error in a change of 4.1% among films, against a bar of 3.5% and 19% for predicting no change", "least_change_taken_as_resolved": "7%"}, "dielectric constant κ": {"bar": "missed, with an error in a change of 37% (45% among films), against a bar of 15% and 90% for predicting no change", "least_change_taken_as_resolved": "57%"}, "Tauc gap": {"bar": "missed, with an error in a change of 23%, against a bar of 9% and 39% for predicting no change", "least_change_taken_as_resolved": "26%"}, "mean bond length": {"bar": "missed, with an error in a change of 2.7% among films, against a bar of 2% and 22% for predicting no change", "least_change_taken_as_resolved": "4%"}, "mean coordination number": {"bar": "missed, with an error in a change of 13% (15% among films), against a bar of 10% and 69% for predicting no change", "least_change_taken_as_resolved": "17%"}}}, "atoms_in_the_cell": {"Al": 31, "N": 25, "O": 33, "Si": 12}, "density_g_per_cm3": 3.054, "youngs_modulus_gpa": 158.467, "mean_coordination": 4.209, "mean_bond_length_angstrom": 1.801, "formation_energy_ev_per_atom": -2.269, "static_dielectric_constant": 9.272, "refractive_index": 1.839, "tauc_gap_ev": 4.689, "bulk_modulus_gpa": 93.477, "shear_modulus_gpa": 65.081, "electronic_dielectric_constant": 3.306, "hse06_gap_between_levels_at_gamma_ev": 4.213, "failures": [], "structure_from_the_learned_potential": {"cubic_cell_side_angstrom": 10.392, "positions_angstrom": {"Al": [[9.335, 2.291, 6.518], [5.042, 7.65, 5.172], [7.269, 3.22, 2.788], [5.282, 8.263, 0.98], [9.023, 0.706, 3.916], [7.134, 3.508, 7.837], [0.923, 7.211, 6.429], [10.251, 5.839, 4.079], [3.758, 1.461, 4.418], [6.115, 0.785, 1.545], [9.052, 6.073, 1.331], [6.334, 6.173, 9.202], [6.087, 5.603, 1.665], [5.427, 3.042, 0.036], [7.275, 6.136, 3.987], [4.744, 4.582, 4.365], [6.463, 2.07, 5.326], [8.498, 8.144, 5.236], [3.94, 8.024, 7.883], [9.514, 10.028, 6.978], [7.401, 8.547, 2.927], [0.242, 8.568, 2.716], [3.184, 9.264, 2.791], [8.094, 0.814, 9.287], [3.448, 0.333, 10.272], [2.629, 6.723, 3.494], [9.487, 0.66, 0.995], [1.507, 1.15, 2.638], [8.094, 3.692, 10.26], [2.386, 2.857, 0.348], [9.234, 5.999, 8.388]], "N": [[8.753, 4.067, 1.621], [1.339, 8.782, 9.821], [3.48, 10.017, 8.46], [9.756, 1.652, 9.885], [1.915, 7.746, 2.162], [0.365, 2.923, 7.502], [9.005, 9.276, 9.048], [0.263, 5.711, 7.24], [6.301, 4.741, 3.353], [2.24, 8.112, 7.233], [4.63, 5.865, 5.693], [3.816, 3.95, 0.041], [9.585, 6.774, 10.135], [5.674, 0.936, 6.594], [4.577, 6.385, 8.606], [6.55, 4.822, 0.075], [3.674, 9.066, 0.767], [5.01, 8.875, 6.612], [8.999, 9.191, 3.634], [7.604, 6.926, 8.048], [2.831, 4.732, 7.943], [0.288, 4.131, 3.642], [10.095, 1.586, 2.494], [7.45, 1.695, 3.815], [6.712, 7.778, 4.465]], "O": [[6.671, 9.762, 8.558], [3.09, 0.694, 5.836], [2.117, 1.88, 9.272], [9.793, 0.926, 5.487], [5.574, 4.178, 7.632], [6.997, 2.46, 9.33], [7.831, 9.481, 6.254], [0.729, 0.163, 7.863], [3.079, 4.901, 3.543], [8.773, 6.266, 4.899], [9.923, 9.273, 1.157], [2.339, 2.348, 3.709], [9.995, 8.412, 6.264], [2.513, 6.425, 10.275], [3.762, 8.001, 3.996], [8.5, 4.361, 8.644], [4.191, 0.337, 3.178], [7.541, 6.764, 2.145], [6.507, 7.818, 10.147], [1.508, 9.926, 3.238], [4.868, 2.835, 4.773], [10.017, 6.758, 2.613], [7.73, 0.599, 0.703], [1.991, 4.034, 5.715], [1.278, 6.695, 4.715], [6.143, 2.59, 1.627], [4.824, 6.751, 1.684], [8.583, 1.097, 7.604], [1.045, 3.6, 1.143], [4.971, 1.171, 0.134], [7.712, 3.089, 6.227], [6.21, 9.4, 1.975], [2.475, 1.253, 1.185]], "Si": [[3.368, 5.306, 9.499], [1.865, 3.867, 4.151], [4.136, 0.111, 6.875], [7.576, 8.357, 8.95], [6.429, 9.855, 6.927], [2.374, 7.906, 0.552], [0.594, 1.74, 8.706], [1.298, 4.353, 7.196], [1.849, 9.367, 8.276], [4.367, 5.22, 7.235], [10.223, 3.334, 2.172], [10.064, 8.422, 10.084]]}}, "structure_relaxed_by_dft": {"cubic_cell_side_angstrom": 10.371, "positions_angstrom": {"Al": [[9.325, 2.291, 6.487], [5.026, 7.645, 5.163], [7.258, 3.203, 2.79], [5.27, 8.239, 0.971], [9.005, 0.692, 3.909], [7.131, 3.496, 7.816], [0.924, 7.202, 6.412], [10.219, 5.824, 4.086], [3.745, 1.456, 4.417], [6.098, 0.78, 1.515], [9.024, 6.055, 1.33], [6.34, 6.141, 9.168], [6.065, 5.573, 1.651], [5.43, 3.041, 0.028], [7.241, 6.127, 3.983], [4.726, 4.568, 4.356], [6.451, 2.076, 5.318], [8.471, 8.127, 5.233], [3.932, 8.018, 7.873], [9.504, 10.019, 6.949], [7.385, 8.528, 2.915], [0.233, 8.543, 2.719], [3.172, 9.237, 2.782], [8.062, 0.806, 9.255], [3.438, 0.339, 10.25], [2.619, 6.703, 3.479], [9.467, 0.655, 0.985], [1.504, 1.133, 2.641], [8.106, 3.644, 10.24], [2.394, 2.857, 0.366], [9.218, 5.978, 8.362]], "N": [[8.733, 4.054, 1.63], [1.335, 8.767, 9.8], [3.469, 10.003, 8.451], [9.726, 1.674, 9.87], [1.898, 7.721, 2.155], [0.375, 2.914, 7.475], [8.994, 9.257, 9.02], [0.259, 5.694, 7.204], [6.282, 4.726, 3.346], [2.24, 8.104, 7.209], [4.622, 5.859, 5.679], [3.819, 3.955, 0.058], [9.565, 6.755, 10.112], [5.658, 0.957, 6.592], [4.575, 6.381, 8.588], [6.551, 4.797, 0.067], [3.662, 9.051, 0.774], [4.997, 8.874, 6.601], [8.978, 9.164, 3.629], [7.595, 6.914, 8.013], [2.828, 4.725, 7.934], [0.274, 4.105, 3.664], [10.074, 1.58, 2.491], [7.436, 1.681, 3.817], [6.691, 7.774, 4.457]], "O": [[6.667, 9.765, 8.547], [3.069, 0.703, 5.837], [2.115, 1.886, 9.266], [9.789, 0.914, 5.473], [5.574, 4.178, 7.616], [6.979, 2.443, 9.297], [7.812, 9.474, 6.238], [0.725, 0.169, 7.853], [3.067, 4.887, 3.524], [8.737, 6.25, 4.896], [9.901, 9.251, 1.155], [2.329, 2.335, 3.705], [9.97, 8.395, 6.253], [2.498, 6.414, 10.246], [3.749, 7.98, 3.987], [8.489, 4.347, 8.632], [4.176, 0.327, 3.183], [7.514, 6.748, 2.141], [6.485, 7.802, 10.11], [1.498, 9.893, 3.241], [4.852, 2.829, 4.768], [9.993, 6.73, 2.611], [7.715, 0.594, 0.692], [2.025, 4.03, 5.708], [1.275, 6.682, 4.702], [6.143, 2.58, 1.618], [4.808, 6.725, 1.671], [8.573, 1.104, 7.584], [1.05, 3.605, 1.156], [4.956, 1.177, 0.124], [7.707, 3.093, 6.202], [6.196, 9.382, 1.963], [2.468, 1.247, 1.189]], "Si": [[3.369, 5.297, 9.487], [1.86, 3.853, 4.148], [4.121, 0.129, 6.876], [7.564, 8.341, 8.921], [6.413, 9.855, 6.915], [2.365, 7.891, 0.552], [0.594, 1.747, 8.691], [1.302, 4.343, 7.18], [1.847, 9.351, 8.26], [4.361, 5.214, 7.219], [10.203, 3.327, 2.179], [10.042, 8.4, 10.063]]}}, "run_times": ["melt and quench on the learned potential PET-MAD-S 1.6 (with VASP's single points, to correct its pressure), 6 runs (96 to 103 atoms): 4,685 to 7,914 s each on 4 vCPUs (AMD EPYC).", "r²SCAN+rVV10 relaxation in VASP, 6 runs (96 to 103 atoms): 225 to 632 s each on 16 vCPUs (AMD EPYC, Intel Xeon).", "r²SCAN response to a field in VASP, 4 runs (96 to 103 atoms): 634 to 928 s each on 16 vCPUs (AMD EPYC).", "r²SCAN+rVV10 force constants in VASP, 4 runs (96 to 103 atoms): 431 to 556 s each on 16 vCPUs (AMD EPYC, Intel Xeon).", "r²SCAN+rVV10 elastic constants in VASP, 6 runs (96 to 103 atoms): 706 to 841 s each on 16 vCPUs (AMD EPYC, Intel Xeon).", "HSE06 levels in VASP, 4 runs (96 to 103 atoms): 75 to 120 s each on 16 vCPUs (AMD EPYC).", "r²SCAN optical spectrum in VASP, 4 runs (96 to 103 atoms): 379 to 617 s each on 16 vCPUs (AMD EPYC, Intel Xeon)."]}